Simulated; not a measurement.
{"formula": "SiAsS", "space_group": "P-1", "property": "effective masses", "method": {"name": "r²SCAN+rVV10 without spin–orbit coupling or phonons, as the bare bands' conductivity masses, averaged over each edge's carriers at 300 K", "program": "The DFT code and BoltzTraP2 26.3.1", "known_error": "In our tests against HSE06 with spin–orbit coupling, r²SCAN's mean masses were 8% off for the electrons of 12 semiconductors and 13% off for the holes of nine, which were mostly too light."}, "notes": ["The layers lie in the ab plane.", "A carrier's mass is the harmonic mean over directions.", "The distance to the next band is the least at one k-point, among the states within 0.1 eV of the edge.", "Coordinates of k are in the reciprocal axes of the conventional cell.", "The remaining notes are on the crystal's structure and ground state.", "The gap in r²SCAN+rVV10 is typically 20 to 30% too narrow, by our tests."], "structure": {"cell": {"a": 4.395, "b": 5.847, "c": 6.075, "alpha": 66.33, "beta": 78.28, "gamma": 89.91}, "sites": [["Si", "2i", 0.0006, 0.2602, 0.4987], ["As", "2i", 0.4016, 0.0789, 0.3075], ["S", "2i", 0.1311, 0.3933, 0.7529]], "relaxed_in": "r²SCAN+rVV10", "starting_structure": "a calculated one from the Alexandria database"}, "values": {"electron_mass_mₑ": 0.64, "electron_masses_by_direction_mₑ": {"at 16° from a": 0.37, "at 15° from b": 0.66, "at 3° from the normal to the ab plane": 2.1}, "electron_mass_within_layers_mₑ": 0.48, "electron_density_of_states_mass_mₑ": 1.4, "effective_density_of_conduction_states_at_300_K_per_cm3": 4.1e+19, "conduction_bottom_at": "near k = (0.16, −0.02, 0.38)", "distance_to_the_next_conduction_band_eV": 0.37, "hole_mass_mₑ": 1.2, "hole_masses_by_direction_mₑ": {"at 10° from c": 0.75, "at 15° from the normal to the bc plane": 1.2, "at 8° from the normal to the ac plane": 3.5}, "hole_mass_within_layers_mₑ": 1.6, "hole_density_of_states_mass_mₑ": 1.6, "effective_density_of_valence_states_at_300_K_per_cm3": 5.1e+19, "valence_top_at": "zone-boundary point k = (0.5, 0, 0.5)", "distance_to_the_next_valence_band_eV": 1.37}, "ground_state": {"method": "r²SCAN+rVV10", "program": "dft", "energy_above_hull_meV_per_atom": 67, "magnetic_order": "none"}, "run_times": {"this_property": ["r²SCAN+rVV10 single point with band energies, 5 runs (6 atoms, 80 k-points): from 6 s (bands at 254 k-points) to 7 s (bands at 320 k-points) on 16 vCPUs (AMD EPYC), summing to 33 s.", "r²SCAN+rVV10 single point with band energies (6 atoms, 80 k-points, bands at 1 k-point): 7 s on 4 vCPUs (Intel Xeon).", "BoltzTraP2, band interpolation and Boltzmann transport (6 atoms, 3 bands, 720 irreducible k-points): 23 s on 4 vCPUs (AMD EPYC).", "Together these used 11 vCPU-minutes."]}}